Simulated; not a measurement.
{"formula": "AcMgGeI", "space_group": "R-3m", "property": "relaxed structure and formation energy", "method": {"name": "r²SCAN+rVV10", "program": "dft", "known_error": "On layered crystals in our tests, it missed measured formation enthalpies by 0.08 eV per atom and volumes by 1.9% on average."}, "notes": ["A learned potential took the relaxation's first steps, and DFT finished it. No distortion of lower symmetry was looked for, except any that an order of spins or orbitals brings, so the crystal may be unstable against one.", "The values with spin–orbit coupling rest on a further run, with no atom moved. All the others leave it out.", "The hull is built from a list of measured and predicted phases of these elements, in the same method. Most of those were relaxed by a learned potential and then loosely by DFT, which in a few left the potential's cell as it was.", "Our list of phases has no other structure of this formula, so none was compared.", "Actinium has no stable isotope, so this crystal is radioactive.", "The gap in r²SCAN+rVV10 is typically 20 to 30% too narrow, by our tests."], "values": {"formation_energy_eV_per_atom": -1.086, "energy_above_hull_meV_per_atom": 0, "cohesive_energy_eV_per_atom": 3.88, "band_gap_eV": 1.12, "gap_is_direct": false, "least_direct_gap_eV": 1.26, "density_g_per_cm3": 5.58, "volume_Å3_per_atom": 33.55, "magnetic_order": "none", "formation_energy_with_spin_orbit_eV_per_atom": -1.079, "band_gap_with_spin_orbit_eV": 1.07, "least_direct_gap_with_spin_orbit_eV": 1.26, "dimensions_of_bonding": 2, "is_polar": false, "nearest_neighbours_Å": {"Mg–Ge": 2.76, "Ac–Ge": 3.13, "Ac–I": 3.42}, "neighbours": {"Ac": "3 Ge at 3.13 Å, 3 I at 3.42 Å and 3 Mg at 3.71 Å", "Mg": "4 Ge (1 at 2.76 and 3 at 2.80 Å), 3 Mg at 3.22 Å and 3 Ac at 3.71 Å", "Ge": "4 Mg (1 at 2.76 and 3 at 2.80 Å) and 3 Ac at 3.13 Å", "I": "3 Ac at 3.42 Å [IAc₃ trigonal pyramid]"}, "lowest_mixture_of_other_formulas": [{"formula": "Ac4Mg5Ge6", "space_group": "Cmc2_1", "share_of_atoms": 0.625, "formation_energy_eV_per_atom": -0.708, "structure_is_by_analogy": true}, {"formula": "AcI3", "space_group": "P6_3/m", "share_of_atoms": 0.333, "formation_energy_eV_per_atom": -1.845, "structure_is_by_analogy": true}, {"formula": "Mg", "share_of_atoms": 0.042}], "energy_above_that_mixture_meV_per_atom": -29}, "structure": {"cell": {"a": 4.581, "c": 44.294}, "sites": [["Ac", "6c", 0, 0, 0.0796], ["Mg", "6c", 0, 0, 0.3126], ["Ge", "6c", 0, 0, 0.375], ["I", "6c", 0, 0, 0.2047]], "relaxed_in": "r²SCAN+rVV10", "before_relaxation": {"source": "a calculated one from the Alexandria database", "space_group": "R-3m", "cell": {"a": 4.617, "c": 46.367}, "sites": [["Ac", "6c", 0, 0, 0.0763], ["Mg", "6c", 0, 0, 0.3131], ["Ge", "6c", 0, 0, 0.3734], ["I", "6c", 0, 0, 0.2102]]}}, "notes_on_the_results": {"notes": ["Through its 3 I, Ac shares corners with 6 Ac (Ac–I–Ac 84°). That count leaves out Mg and Ge.", "The strongest bonds, judged by their lengths, form layers, and the shortest contact between those is I–I at 4.28 Å.", "The formation energy is relative to fcc Ac, hcp Mg, diamond Ge and solid I₂.", "No moments survive from a start with parallel spins.", "The band gap is indirect, from Γ to the zone-boundary point k = (0.5, 0, 0.5). The least direct gap lies at the zone-boundary point k = (0.5, 0, 0.5). Here k is in the reciprocal axes of the conventional cell."]}, "run_times": {"relaxation_and_ground_state": ["The learned potential PET-MAD, first guess at the structure, which DFT may not use (8 atoms): 13 s on 4 vCPUs (Intel Xeon).", "r²SCAN+rVV10 single point, 2 runs (8 atoms): 32 s (25 k-points) and 87 s (49 k-points, spin-polarised) on 4 vCPUs (Intel Xeon).", "r²SCAN+rVV10 relaxation (8 atoms, 49 k-points, 10 steps): 4.4 min on 4 vCPUs (Intel Xeon).", "r²SCAN+rVV10 relaxation (8 atoms, 128 k-points, 6 steps): 31 s on 16 vCPUs (Intel Xeon).", "r²SCAN+rVV10 single point with band energies, 2 runs (8 atoms, 49 k-points): 44 s (bands at 40 k-points) and 50 s (bands at 41 k-points) on 4 vCPUs (Intel Xeon).", "r²SCAN+rVV10+SOC single point with band energies (8 atoms, 25 k-points, bands at 8 k-points): 46 s on 16 vCPUs (Intel Xeon).", "Together these used 53 vCPU-minutes."]}}